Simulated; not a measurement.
{"formula": "LiGd2MoO6", "space_group": "C2/m", "property": "Bader charges", "method": {"name": "r²SCAN+U (U = 2.7 eV on Mo), with Bader's analysis of the density", "program": "our DFT code", "known_error": "In our tests on over 100 crystals, our DFT code's and VASP's mean charges of an element differed by 0.01 e in the median, and by about 0.3 e at most, in perchlorates, where our DFT code's match a calculation with all the electrons."}, "notes": ["Sites are numbered by element in the order of the structure's list, and are given only where an element's atoms differ by 0.05 e or more.", "A Bader charge is not an oxidation state: in a salt it's usually smaller, and in an alloy it also counts how the atoms share the space.", "Our own script averages the atoms' charges, and gives any maximum of the density on a bond between two like atoms of a non-metal or metalloid to those atoms.", "The remaining notes are on the crystal's structure and ground state.", "The gap in r²SCAN+U may be too narrow, but a U on Mo or W can also open a gap in a crystal that is really a metal.", "r²SCAN+U can choose the wrong magnetic order, or give one to a crystal that really has none."], "values": {"mean_charges_e": {"Li": 0.9, "Gd": 2.16, "Mo": 2.61, "O": -1.31}, "charges_of_unlike_sites_e": {"O1": -1.27, "O2": -1.32}, "mean_basin_volumes_Å3": {"Li": 2.9, "Gd": 14.8, "Mo": 9.1, "O": 12.9}}, "structure": {"cell": {"a": 9.506, "b": 5.465, "c": 5.533, "beta": 123.99}, "sites": [["Li", "2a", 0, 0, 0], ["Gd", "4i", 0.2531, 0, 0.7867], ["Mo", "2d", 0, 0.5, 0.5], ["O", "4i", 0.2717, 0, 0.3916], ["O", "8j", 0.0687, 0.2539, 0.8153]], "relaxed_in": "r²SCAN+U (U = 2.7 eV on Mo)", "starting_structure": "a calculated one from the Alexandria database"}, "ground_state": {"method": "r²SCAN+U", "program": "our DFT code", "energy_above_hull_meV_per_atom": 70, "magnetic_order": "antiferromagnetic"}, "notes_on_the_results": {"notes": ["The remaining notes are on the crystal's structure and ground state.", "Another structure of this formula, one built by analogy with a form of LiLa₂MoO₆, in space group P2_1/c, lies 48 meV per atom below the crystal."]}, "run_times": {"this_property": ["Our DFT code, r²SCAN+U single point with Bader charges (20 atoms, 192 k-points, spin-polarised): 52 s on 16 vCPUs (Intel Xeon)."]}}